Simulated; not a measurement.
{"formula": "BaPdIn2Ge", "space_group": "I4mm", "property": "optical response and colour of a metal", "method": {"name": "r²SCAN", "program": "dft", "known_error": "In our tests on 21 metals, its reflectance near 633 nm missed the measured one by 4 percentage points in the median, but by 19 to 28 in copper, TiN and AuAl₂, and in an earlier test by 38 in VN."}, "notes": ["The spectrum is that of independent particles, without local fields or spin–orbit coupling. The free electrons' damping isn't calculated, but taken as 0.1 eV. The transitions between bands are smeared by 0.1 eV, and their lifetimes, which would smooth peaks and dips, are left out.", "A reflectance is a flat surface's at normal incidence, and the colour is that of its mirror reflection in daylight. They and ε are means over polarisations. The film is free-standing and has that mean ε, and the sunlight is AM1.5G. The sphere is far smaller than the wavelength, and a value for a range is a mean over photon energy.", "The lowest plasmon is taken as the first energy at which ε₁ rises through zero with an ε₂ under 2, or under 5 if that zero is sharp. The strongest peak of energy loss can lie far higher. Over 8 eV ε₁ often grazes zero, so the plasmon can be many eV wide, and another zero could have counted. Its energy hasn't been tested against measurement."], "values": {"unscreened_plasma_energy_of_free_electrons_eV": 4.95, "least_unscreened_plasma_energy_over_polarisations_eV": 4.48, "polarisation_of_plasmon_and_onset": "across c", "lowest_plasmon_eV": 11.68, "interband_onset_eV": null, "reflectance_percent": {"450 nm": 56, "550 nm": 60, "633 nm": 53, "650 nm": 53}, "permittivity_at_633_nm": {"ε1": 2.9, "ε2": 22}, "interband_ε2": {"0.5 eV": 31, "0.75 eV": 13, "1 eV": 11, "1.25 eV": 16, "1.5 eV": 17, "2 eV": 22, "3 eV": 11, "5 eV": 5.9}, "colour_CIELAB": {"L*": 80, "a*": -4, "b*": 1, "C*": 4}, "sunlight_absorbed_by_an_opaque_piece_percent": 44, "daylight_through_a_10_nm_film_percent": 20, "width_of_hyperbolic_range_eV": 0.0, "absorption_of_a_small_sphere_in_water_um2_per_um3": {"400 to 700 nm": 16, "700 to 1350 nm": 7.1}, "mean_interband_ε2_from_800_to_2500_nm": 16}, "structure": {"cell": {"a": 4.631, "c": 11.662}, "sites": [["Ba", "2a", 0, 0, 0], ["Pd", "2a", 0, 0, 0.373], ["In", "4b", 0, 0.5, 0.2487], ["Ge", "2a", 0, 0, 0.5907]], "relaxed_in": "r²SCAN", "starting_structure": "a calculated one from the Open Quantum Materials Database"}, "ground_state": {"method": "r²SCAN", "program": "dft", "energy_above_hull_meV_per_atom": 0, "magnetic_order": "none"}, "notes_on_the_results": {"notes": ["The free electrons' plasma energy is 4.95 eV (5.2 across c and 4.5 along c). The plasmon is given for light polarised across c, where the crystal conducts best. That polarisation's ε₁ first rises through zero at 1.13 eV, but with an ε₂ of 15 that is too damped to count as a plasmon. The lowest zero that is sharp, or has little loss, is the plasmon at 11.68 eV.", "Up to 8 eV, the mean ε₂ of the transitions between bands has local peaks of 34 at 0.4 eV and 24 at 2.1 eV. For light polarised across c, the ε₂ of the transitions between bands is already over 1 at 0.3 eV, the lowest energy that is looked at, so no onset is given. A clear window, in which it stays under 1 just above the plasmon, is looked for only where the plasmon lies under 5 eV.", "At 633 nm, depending on the polarisation, it reflects 54% across c and 51% along c, a contrast of 3 points.", "Between 0.5 and 5 eV, a small sphere of it in water absorbs with its most prominent peak at 1.06 eV, where its cross-section for each volume is 8.3 μm² per μm³ and ε is −2.0 + 13i for the polarisation that absorbs most. By 5 eV that cross-section has risen further, to 87. The sphere's plasmon needs ε₁ near −3.5 and a small ε₂.", "From 2.14 eV to 2.38 eV, ε₁ is negative for one polarisation and positive for another. But to count as hyperbolic it has to be larger in size than ε₂ in both, and no such range is 0.05 eV wide. Within that stretch it comes nearest at 2.18 eV, where ε is −3.0 + 27i across c and 2.2 + 20i along c."]}, "run_times": {"this_property": ["r²SCAN single point with independent-particle optics (5 atoms, 512 k-points, 46 empty bands): 5.6 min on 4 vCPUs (AMD EPYC)."]}}